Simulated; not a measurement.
{"formula": "BaCaGa4", "space_group": "Imm2", "property": "electric field gradients and quadrupole couplings", "method": {"name": "r²SCAN", "program": "dft", "known_error": "In our tests on 74 crystals, 83 quadrupole couplings of various elements lay typically 10% from the measured ones, and within 25% four times in five, though small ones can be far off."}, "notes": ["The gradients are for atoms at rest. Vzz is the tensor's principal value of largest size. A coupling is the size of eQVzz/h, for the isotope's tabulated quadrupole moment Q (Stone, IAEA, INDC(NDS)-0833, 2021). A site's number counts its element's sites in the structure's order."], "caution": "Some of these results are doubtful; see the notes after them.", "structure": {"cell": {"a": 4.726, "b": 7.91, "c": 7.586}, "sites": [["Ba", "2a", 0, 0, 0], ["Ca", "2b", 0, 0.5, 0.0985], ["Ga", "4d", 0, 0.1774, 0.4144], ["Ga", "4d", 0, 0.3266, 0.7306]], "relaxed_in": "r²SCAN", "starting_structure": "a calculated one from the Alexandria database"}, "values": {"sites": {"Ba": {"Vzz_1e21_V_per_m2": 9.55, "asymmetry": 0.33, "isotope": "137Ba", "quadrupole_coupling_size_MHz": 54.5, "highest_NQR_line_MHz": 27.7}, "Ca": {"Vzz_1e21_V_per_m2": 0.98, "asymmetry": 0.17, "isotope": "43Ca", "quadrupole_coupling_size_MHz": 0.97, "highest_NQR_line_MHz": 0.207}, "Ga1": {"Vzz_1e21_V_per_m2": -0.45, "asymmetry": 0.77, "Vzz_axis": "along a", "isotope": "69Ga", "quadrupole_coupling_size_MHz": 1.86, "highest_NQR_line_MHz": 1.02}, "Ga2": {"Vzz_1e21_V_per_m2": -2.68, "asymmetry": 0.72, "Vzz_axis": "along c", "isotope": "69Ga", "quadrupole_coupling_size_MHz": 11.1, "highest_NQR_line_MHz": 6.0}}}, "ground_state": {"method": "r²SCAN", "program": "dft", "energy_above_hull_meV_per_atom": 56, "magnetic_order": "none"}, "notes_on_the_results": {"notes": ["At Ga1, a coarser mesh of k-points changes the gradient by 13%.", "By Löwdin's projections, Ga1's p orbital along the axis of Vzz holds 0.74 electrons, and the two across it 0.74 each on average; Ga2's p orbital along the axis of Vzz holds 0.76 electrons, and the two across it 0.70 each on average. These counts move charge from anions to cations, so they compare only between sites with like neighbours, and to about 0.03 electron. In our tests an imbalance of under 0.2 electron followed the gradient poorly.", "At Ba and Ca, a coarser mesh of k-points may change the gradient by up to a quarter, or by 0.04 × 10²¹ V/m² where it is small."]}, "run_times": {"this_property": ["r²SCAN single point with electric field gradients (6 atoms, 2,916 k-points): 22 s on 16 vCPUs (AMD EPYC).", "r²SCAN single point with electric field gradients (6 atoms, 1,296 k-points): 37 s on 4 vCPUs (AMD EPYC).", "r²SCAN single point (6 atoms, 720 k-points): 24 s on 4 vCPUs (AMD EPYC).", "Together these used 9.9 vCPU-minutes."]}}